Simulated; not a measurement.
{"formula": "UOIBr2", "space_group": "C2/m", "property": "magnetic ground state among collinear orders", "method": {"name": "r²SCAN+rVV10", "program": "dft", "known_error": "On compounds of Ce, Yb and the actinides in our tests, it told rightly whether a magnet has a net moment or is an antiferromagnet in 29 of 41, and gave moments to 30 of 43 that have no magnetic order. Its competing phases and elements may have used any of our builds. Put on one zero, their energies agreed within 0.13 meV per atom in nine of ten, but about one magnetic run in fifty ended in another state."}, "notes": ["The moments are spins alone, and a site's is that within a sphere whose radius is about 0.4 of its atom's shortest bond.", "A label such as Br1 counts that element's sites, in the structure's order.", "The values with spin–orbit coupling rest on a further run, with no atom moved and the spins started along c. All the others leave it out. A small change in an actinide's spin doesn't show that the coupling matters little.", "A partly filled 5f shell has several states in r²SCAN, and a calculation can end in one that is up to 0.1 eV per atom above the lowest, with another gap and another ranking of the magnetic orders.", "The moments on uranium are the spins alone, without the orbital moment, which opposes the spin and is usually as large or larger. The real moments on uranium, and their order, may be quite different, or they may vanish.", "r²SCAN puts the filled 5f levels of uranium too high and the empty ones too low, so the real gap may be much wider than r²SCAN's, as it was by 1.5 to 2 eV in our tests of three dioxides.", "With spin–orbit coupling a gap in r²SCAN+rVV10 is usually too narrow, so it needn't be nearer the real one than the gap without."], "caution": "Some of these results are doubtful; see the notes after them.", "values": {"magnetic_order": "antiferromagnetic", "kind_of_order_is_decided_in_this_method": true, "net_moment_μB_per_formula_unit": 0.0, "site_moments_μB": {"U": [0.97, -0.97], "I": [0.07, -0.07], "Br1": [0.05, -0.05], "Br2": [0.04, -0.04]}, "with_spin_orbit": {"sizes_of_spin_moments_μB": {"U": 0.87}}, "without_it_on_the_same_k_points": {"sizes_of_spin_moments_μB": {"U": 0.97}}, "list_of_orders_from_another_structure_or_filling": [{"order": "spins opposed in half of the U–U pairs at 3.70 Å, all at 4.01 Å, none at 6.60 Å and half at 7.77 Å", "energy_meV_per_magnetic_atom": -8.2}, {"order": "spins opposed in half of the U–U pairs at 3.70 Å, all at 4.01 Å, all at 6.60 Å and half at 7.77 Å", "energy_meV_per_magnetic_atom": -8.2}, {"order": "spins opposed in all of the U–U pairs at 3.70 Å, none at 4.01 Å, all at 6.60 Å and none at 7.77 Å", "energy_meV_per_magnetic_atom": -4.2}, {"order": "spins opposed in all of the U–U pairs at 3.70 Å, none at 4.01 Å, none at 6.60 Å and all at 7.77 Å", "energy_meV_per_magnetic_atom": -4.1}, {"order": "the ground state's order (spins opposed in all of the U–U pairs at 3.70 Å, none at 4.01 Å, all at 6.60 Å and all at 7.77 Å)", "energy_meV_per_magnetic_atom": -3.3}, {"order": "parallel spins", "energy_meV_per_magnetic_atom": 0}]}, "structure": {"cell": {"a": 17.784, "b": 3.967, "c": 10.146, "beta": 121.77}, "sites": [["U", "4i", 0.1992, 0, 0.3152], ["O", "4i", 0.27, 0, 0.5846], ["I", "4i", 0.3607, 0, 0.3147], ["Br", "4i", 0.043, 0, 0.2871], ["Br", "4i", 0.3709, 0, 0.9337]], "relaxed_in": "r²SCAN+rVV10", "starting_structure": "a calculated one, made by putting other elements into a structure from the Materials Project or the Crystallography Open Database and relaxing it with the learned potential PET-OMat"}, "ground_state": {"method": "r²SCAN+rVV10", "program": "dft", "energy_above_hull_meV_per_atom": 26}, "notes_on_the_results": {"notes": ["By their coarse meshes of k-points, the list's energies can be several meV off.", "The runs in the list of orders had another structure, spin state or filling of the orbitals than the ground state, so their energies don't measure the coupling of its spins.", "Spins are opposed in all of the U–U pairs at 3.76 Å and in none at 3.97 Å. The spins form alternating (001) layers, 3.2 to 5.4 Å apart.", "This is the lowest state found from 16 collinear starts. The list's distances and energies, per U, are from rougher runs with fewer k-points, on the structure to which parallel spins first relaxed. With the two compared states relaxed and with the full k-points, this state lies 4.8 meV per U below parallel spins. The order that is lowest in the list has no final run to set against this one, so the pattern of the opposed spins is in doubt. The list leaves out further states, from −3.4 up.", "Parallel spins gain 36 meV per U by a distortion that changes the crystal's symmetry, to which an opposed order led, and the comparison allows for that. Much of that gain may come from another filling of the f orbitals, and not from the atoms' moves.", "A distortion to a lower symmetry strains the crystal by up to 0.3% and shifts atoms by up to 0.06 Å, which is averaged out in the structure that is given. Before that averaging, U has 3 O (1 at 2.10, 1 at 2.23 and 1 at 2.33 Å)."]}}